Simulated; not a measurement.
{"formula": "C13H18N2O2S", "space_group": "P-1", "property": "orbital make-up of the electronic states", "method": {"name": "r²SCAN+rVV10, with Löwdin's projections of the states", "program": "our DFT code", "known_error": "In our tests on 61 crystals, our DFT code and VASP agreed within 0.05 eV on a centre and 1 point on a share nine times in ten, but another choice of orbitals often changes a share by 10 to 60% of itself, and typically moves a centre by 0.1 eV, or by 0.3 for an early metal's d and 0.7 for a metal's p."}, "notes": ["Our DFT code projects the states on free atoms' orbitals, made orthogonal by Löwdin's method, and our own script averages over energy, so counts and shares are approximate.", "A shell's centre is the mean energy of the middle 80% of its filled states, over all its element's atoms, and its marks are the means around their 10% and 90% points. Its count includes its share of the bonds, so a formally empty shell has one too.", "What a shell has below the lowest energy that is counted, as in the 2s bands of N, O and F, is left out, so its count can be short.", "Energies are from the valence-band top, and states are counted down to −12 eV. A shell may have gaps between its marks, so its centre is a mean and needn't be a level. Weight in a distant band can pull a mark far out, and the centre too.", "The shares of the highest filled and the lowest empty state are means over any states that are degenerate with them. Those within 0.3 eV can differ, since a flatter band nearby can outweigh that state.", "The rest of the states lies in shells that aren't named, such as most elements' outer s, or in no orbital, as between the atoms.", "The remaining notes are on the crystal's structure and ground state.", "In a crystal of molecules, the gap in r²SCAN+rVV10 was typically 35 to 45% narrower than by G₀W₀ in our tests."], "structure": {"cell": {"a": 6.037, "b": 9.838, "c": 10.847, "alpha": 76.83, "beta": 81.11, "gamma": 86.76}, "sites": [["C", "2i", 0.0363, 0.0762, 0.2135], ["C", "2i", 0.0997, 0.7905, 0.8008], ["C", "2i", 0.1012, 0.2879, 0.9736], ["C", "2i", 0.1247, 0.7249, 0.9404], ["C", "2i", 0.2177, 0.1454, 0.9812], ["C", "2i", 0.2463, 0.0748, 0.1191], ["C", "2i", 0.2552, 0.4092, 0.6028], ["C", "2i", 0.3547, 0.4895, 0.6679], ["C", "2i", 0.356, 0.2824, 0.587], ["C", "2i", 0.3506, 0.684, 0.2986], ["C", "2i", 0.3491, 0.4732, 0.2043], ["C", "2i", 0.4458, 0.7646, 0.3651], ["C", "2i", 0.4493, 0.5568, 0.2804], ["H", "2i", 0.0106, 0.7184, 0.7632], ["H", "2i", 0.0808, 0.3351, 0.8745], ["H", "2i", 0.1026, 0.4447, 0.5635], ["H", "2i", 0.1188, 0.08, 0.9419], ["H", "2i", 0.2074, 0.6224, 0.9448], ["H", "2i", 0.2074, 0.3578, 0.0037], ["H", "2i", 0.167, 0.487, 0.2144], ["H", "2i", 0.235, 0.7886, 0.9749], ["H", "2i", 0.1953, 0.721, 0.2621], ["H", "2i", 0.2643, 0.8038, 0.7424], ["H", "2i", 0.2999, 0.9586, 0.6046], ["H", "2i", 0.2798, 0.5901, 0.677], ["H", "2i", 0.3099, 0.9675, 0.1275], ["H", "2i", 0.3813, 0.1559, 0.9211], ["H", "2i", 0.3721, 0.132, 0.1496], ["H", "2i", 0.3633, 0.8617, 0.3797], ["H", "2i", 0.4138, 0.508, 0.1025], ["H", "2i", 0.3902, 0.3622, 0.2331], ["O", "2i", 0.0384, 0.2521, 0.4608], ["O", "2i", 0.4119, 0.1421, 0.4065], ["N", "2i", -0.0018, 0.0335, 0.6964], ["N", "2i", 0.1709, 0.0307, 0.5982], ["S", "2i", 0.2378, 0.1809, 0.501]], "relaxed_in": "r²SCAN+rVV10", "starting_structure": "a measured one from the Crystallography Open Database"}, "values": {"filled_shells": {"C 2p": {"electrons_per_atom": 2.9, "centre_eV": -4.56, "lower_mark_eV": -8.8, "upper_mark_eV": -1.4}, "H 1s": {"electrons_per_atom": 0.7, "centre_eV": -5.13, "lower_mark_eV": -9.8, "upper_mark_eV": -2.3}, "O 2p": {"electrons_per_atom": 4.8, "centre_eV": -3.63, "lower_mark_eV": -7.1, "upper_mark_eV": -2.1}, "N 2p": {"electrons_per_atom": 3.5, "centre_eV": -4.6, "lower_mark_eV": -9.9, "upper_mark_eV": -0.3}, "S 3p": {"electrons_per_atom": 1.5, "centre_eV": -7.33, "lower_mark_eV": -9.9, "upper_mark_eV": -4.0}}, "shares_within_0.3_eV_of_the_valence_band_top_percent": {"N 2p": 48, "C 2p": 40, "H 1s": 6, "O 2p": 3, "S 3p": 1, "the rest": 3}, "shares_within_0.3_eV_of_the_conduction_band_bottom_percent": {"C 2p": 76, "S 3p": 5, "H 1s": 5, "O 2p": 4, "N 2p": 3, "the rest": 8}, "shares_of_the_highest_filled_state_percent": {"N 2p": 48, "C 2p": 40, "H 1s": 6, "O 2p": 3, "the rest": 3}, "shares_of_the_lowest_empty_state_percent": {"C 2p": 74, "S 3p": 6, "H 1s": 5, "N 2p": 4, "O 2p": 4, "the rest": 8}}, "ground_state": {"method": "r²SCAN+rVV10", "program": "our DFT code", "energy_above_hull_meV_per_atom": 195, "magnetic_order": "none"}, "notes_on_the_results": {"notes": ["The remaining notes are on the crystal's structure and ground state.", "Its volume ends 6% smaller than in the measured structure from which it began. The calculation leaves out thermal and zero-point expansion."]}, "run_times": {"this_property": ["Our DFT code, r²SCAN+rVV10 single point with density of states (72 atoms, 45 k-points, 360-point k-mesh for the density of states): 2.8 min on 16 vCPUs (Intel Xeon)."]}}